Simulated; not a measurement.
{"what": "The passage of one N atom through monolayer h-BN with a single N vacancy.", "series": ["Non-metal atoms through monolayer h-BN with a single N vacancy (the atom changes)", "N atoms through openings in monolayer h-BN (the opening changes)"], "method": "Plane-wave PAW DFT in VASP 6.6.1, with Gaussian smearing of 0.01 eV, and a correction of the energy for the cell's dipole. Structures, and every value that names no other method, are from r²SCAN+rVV10 on Γ alone, at its own lattice constant. Structures, paths and vibrations are on quicker settings (450 eV, coarser grids and softer datasets), and the values under energies are single points at 500 eV. At each minimum and top the next lower total moment was tried too. So was the next higher, if the free guest and the empty sheet have that much, if moments were opposed, or if the gap for turning a spin was under 1.2 eV. Where a low-lying state had two or more unpaired electrons on separate atoms, one start with those opposed was tried as well. The values of HSE06+D3(BJ), rev-vdW-DF2, RPBE+D3(0) are single points at those structures, from r²SCAN+rVV10's lowest spin state and any of another total within 0.4 eV, and not their own minima or saddles. D3 is added by the library dftd3, with no three-body term. The periodic cell is neutral, with one guest, and the sheet free-standing, with no substrate or field. Spin is collinear, with no spin–orbit coupling. Energies are static, with no zero-point or thermal terms, except where they say so.", "search": "The learned potential PET-MAD-S 1.6 proposed the structures: it dropped the atom on up to ten spots of each face (or of one, where they're alike) and put it at 16 random places in the sheet, all within 2.3 Å of the defect's middle. The minima and tops given here were then relaxed in r²SCAN+rVV10, with every atom free and the cell fixed, by our own optimiser. A hop's images were roughly relaxed across it, each with a spring to its proposed place, and its saddle was then converged with no spring. A saddle's order was tested only in the guest's own vibrations. The atom was also dropped into the widest channel in r²SCAN+rVV10 itself, and straight over the potential's best landing if that lay within the sheet and no other drop had reached it. The path is the lowest over all those hops, which may be joined through copies by symmetry. Hops that looked far lower than the highest weren't climbed. No path was tried on which the atom stays behind in place of one of the sheet's, or carries one away, so a lower route may exist.", "lab_check": "This kind missed its only measured barrier: r²SCAN+rVV10 gives 4.2 eV for H through flat graphene, four times the 1.0 eV that one lab infers for it (Sun et al., arXiv:1912.09220), perhaps of another process. H's binding to graphene is within 3% of a value inferred from its lifetime on graphite, and Si's bond in graphene's vacancy within 4% of its imaged length. Six of seven observed sites or moments are right. The exception is H on h-BN, which is seen on B in a thin film, and here rests unbonded. Nothing is checked for the chalcogenides, or for a barrier at a defect.", "known_errors": "The search can miss a lower path or minimum. Two random cases that were searched again, harder and from another seed, gave the same within 1 meV, which is too few to say how often. The cell's size is still untested for atoms. The other functionals are at the main one's lattice constant, so part of their spread is strain. In graphene and h-BN, RPBE gains about 0.8 eV for each Å by which the sheet's bonds lengthen in all, which can be most of a low barrier, and rev-vdW-DF2 a third of that. ", "definitions": "A minimum counts if the guest has pulled none of the sheet's atoms from its place and lies within 3.1 Å of the defect's axis, or else only where no other was found. A landing is the lowest such one that an atom dropped from that side relaxed into, which can lie within the sheet, or any lower one on the paths at over 0.5 Å from the middle on that side, if the way from there has the same top. A barrier is the path's top over that landing, so it leaves out the energy to get away again afterwards. The binding energy is the free atom's and the empty sheet's, less that of the deepest minimum that counts, which needn't lie on the path. A height is over the sheet's middle plane, as that lies about the atom. ", "empty_sheet": {"cell": "B36N35", "lattice_constant_A": 2.498, "faces_are_alike": false, "widest_straight_channel_radius_to_the_nuclei_A": 1.39, "buckling_A": 0.51, "cell_moment_muB": {"r²SCAN+rVV10": 1.0, "HSE06+D3(BJ)": 1.0, "rev-vdW-DF2": 1.0, "RPBE+D3(0)": 1.0}, "gap_between_the_cells_levels_at_Γ_eV": {"r²SCAN+rVV10": 1.53, "HSE06+D3(BJ)": 1.85}, "about": "It was relaxed from the lowest form that an earlier search, in our DFT code, had found from starts near the plain cut. One whose atoms have hopped to other sites could be lower.", "largest_move_as_the_opening_relaxed_A": 0.36}, "free_atom_moment_muB": {"r²SCAN+rVV10": 3.0, "HSE06+D3(BJ)": 3.0, "rev-vdW-DF2": 3.0, "RPBE+D3(0)": 3.0}, "outcome": "From above the atom relaxes as far as it does from below, so no barrier was found on the way in. What holds it back is the depth of its minimum. In r²SCAN+rVV10 the opening holds the atom 12.5 eV more tightly than the perfect sheet's face does, so getting away costs more than passing. The guest is one of the sheet's own elements, so it can fill an empty site, or change places with one of the sheet's atoms. Only its own passage was searched, and such an exchange may be far easier, so no rate is given.", "energies": {"barrier_from_above_eV": {"r²SCAN+rVV10": 0.0}, "barrier_from_below_eV": {"r²SCAN+rVV10": 0.0}, "binding_energy_eV": {"r²SCAN+rVV10": 12.73, "HSE06+D3(BJ)": 13.06, "rev-vdW-DF2": 12.7, "RPBE+D3(0)": 12.12}, "deepest_minimum_over_half_a_molecule_of_N₂_eV": {"r²SCAN+rVV10": -7.96, "HSE06+D3(BJ)": -8.19, "rev-vdW-DF2": -7.58, "RPBE+D3(0)": -7.09}, "deepest_minimum_over_an_adatom_on_the_perfect_sheet_eV": {"r²SCAN+rVV10": -12.55, "HSE06+D3(BJ)": -12.86, "rev-vdW-DF2": -12.18, "RPBE+D3(0)": -11.71}}, "agreement": {"binding_energy": "The 4 functionals span 0.94 eV (7% of r²SCAN+rVV10's value), and agree on the sign."}, "landing_from_above": {"height_A": 0.0, "nearest_neighbours_A": {"B": [1.44, 1.44, 1.44]}, "moment_in_the_guest's_paw_sphere_muB": 0.0, "guest_bader_charge_e": -2.26, "largest_move_of_a_sheet_atom_A": 0.34, "cell_moment_muB": 0, "gap_between_the_cells_levels_at_Γ_eV": {"r²SCAN+rVV10": 5.18, "HSE06+D3(BJ)": 5.65}}, "structures": {"about": "Cartesian positions in Å, from r²SCAN+rVV10, of the guest and then of 24 of the sheet's atoms about its way.", "cell": [[14.99, 0.0, 0.0], [-7.495, 12.982, 0.0], [0.0, 0.0, 14.0]], "empty": ["B -1.09 0.70 0.12", "B -2.47 2.87 -0.01", "N -1.21 2.14 -0.03", "B 1.24 -3.60 -0.14", "B 0.00 -1.43 -0.36", "N 1.23 -2.14 -0.18", "B 1.09 0.70 0.12", "N 2.39 0.00 0.15", "B 0.00 2.91 -0.06", "N 1.21 2.14 -0.03", "N 0.00 4.34 -0.09", "B 2.47 -1.44 0.01", "N 3.73 -2.15 0.04", "B 3.68 0.71 0.13", "B 2.47 2.87 -0.01", "N 3.72 2.15 0.08", "N -3.73 -2.15 0.04", "B -3.68 0.71 0.13", "N -2.39 0.00 0.15", "N -3.72 2.15 0.08", "B -1.24 -3.60 -0.14", "N 0.00 -4.33 -0.16", "B -2.47 -1.44 0.01", "N -1.23 -2.14 -0.18"], "landing_from_above": ["N 0.00 0.00 -0.01", "B -1.25 0.72 0.00", "B -2.50 2.88 0.01", "N -1.25 2.16 0.01", "B 1.25 -3.61 -0.03", "B 0.00 -1.44 -0.02", "N 1.25 -2.16 -0.03", "B 1.25 0.72 0.00", "N 2.50 0.00 -0.01", "B 0.00 2.88 0.01", "N 1.25 2.16 0.01", "N 0.00 4.33 0.01", "B 2.50 -1.44 -0.02", "N 3.75 -2.16 -0.02", "B 3.75 0.72 0.00", "B 2.50 2.88 0.01", "N 3.75 2.16 0.01", "N -3.75 -2.16 -0.01", "B -3.75 0.72 0.01", "N -2.50 0.00 0.00", "N -3.75 2.16 0.01", "B -1.25 -3.61 -0.02", "N 0.00 -4.33 -0.02", "B -2.50 -1.44 -0.01", "N -1.25 -2.16 -0.02"]}, "run_times": ["r²SCAN+rVV10 relaxations of the perfect sheet's unit in VASP, at eight lattice constants (2 atoms): 412 s on 8 vCPUs (AMD EPYC).", "r²SCAN+rVV10 relaxation in VASP, with any trials of other spin states, 7 runs (71 to 72 atoms): 1,015 to 7,874 s each on 16 vCPUs (AMD EPYC, Intel Xeon).", "a search for resting places and paths, by the learned potential PET-MAD-S 1.6 (72 atoms): 144 s on 8 vCPUs (Intel Xeon).", "single points in VASP, with any trials of other spin states, by r²SCAN+rVV10, rev-vdW-DF2, RPBE+D3(0), 3 runs (71 to 72 atoms): 642 to 980 s each on 16 vCPUs (AMD EPYC, Intel Xeon).", "single points in VASP, with any trials of other spin states, by r²SCAN+rVV10, HSE06+D3(BJ), 3 runs (71 to 72 atoms): 400 to 578 s each on 32 vCPUs (AMD EPYC).", "single points in VASP, with any trials of other spin states, by r²SCAN+rVV10, rev-vdW-DF2, RPBE+D3(0), 2 runs (1 to 2 atoms): 128 to 479 s each on 8 vCPUs (AMD EPYC).", "single points in VASP, with any trials of other spin states, by r²SCAN+rVV10, HSE06+D3(BJ), 2 runs (1 to 2 atoms): 149 to 303 s each on 8 vCPUs (AMD EPYC).", "single points in VASP, with any trials of other spin states, by r²SCAN+rVV10 (1 atoms): 145 s on 8 vCPUs (AMD EPYC).", "r²SCAN+rVV10 relaxation in VASP, with any trials of other spin states (2 atoms): 235 s on 8 vCPUs (AMD EPYC)."]}